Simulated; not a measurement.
{"formula": "SnS2", "space_group": "P6_3mc", "property": "point defect", "of": {"defect": "Fe on Sn's site"}, "method": {"name": "HSE06 supercell at one k-point, with the atoms held where r²SCAN+rVV10 left them after a search in PBEsol, and corrected for its size", "program": "VASP 6.6.1, with our DFT code for the band gap and the permittivities, and pydefect 0.10.1 for the correction", "known_error": "Twelve levels of V to Ni in five semiconductors, none an oxide or halide, lay 0.2 eV too near the valence band on average and up to 0.75."}, "notes": ["Charges from +2 to −4 were calculated, in a supercell of 54 atoms whose images lie 11.0 Å apart. There, at one mean-value k-point, away from Γ, VASP relaxed 32 defect structures with PBEsol, and then, with r²SCAN+rVV10, the best at each charge that the defect held. A relaxation stops, often at its first step in the second functional, once it is predicted to gain under 4 meV more in the first or 8 meV in the second, and that gain is counted. One that runs out of steps may have up to 50 meV left. The size correction (after Kumagai and Oba) uses a static permittivity of 5.5 to 16.8 by axis.", "VASP then ran HSE06 on six of the defect's structures and on the perfect cell, with the atoms held. Those are the states that were stable in r²SCAN or might become so, and the hybrid hasn't tested any other charge. The valence-band top is the perfect cell's highest level, moved by r²SCAN's step from its k-point to the true top, and the gap of 2.2 eV is HSE06's by our DFT code. These values leave out spin–orbit coupling, which hardly changes the ground state's gap.", "Where Fe has a partly filled d or f shell, its levels are less sure, since its structures and spins are r²SCAN's, and a hybrid too can misplace such a shell.", "Only the nearest neighbours are listed, so longer bonds may be left out.", "The remaining notes are on the crystal's structure and ground state.", "The gap in r²SCAN+rVV10 is typically 20 to 30% too narrow, by our tests."], "structure": {"cell": {"a": 3.661, "c": 11.943}, "sites": [["Sn", "2b", "1/3", "2/3", 0], ["S", "2a", 0, 0, 0.1227], ["S", "2b", "1/3", "2/3", 0.3774]], "relaxed_in": "r²SCAN+rVV10", "starting_structure": "a calculated one from the Materials Project"}, "values": {"host_band_gap_eV": 2.15, "stable_charges": [1, 0, -1], "transition_levels": [{"charges": "+1/0", "above_valence_band_eV": 0.21, "below_conduction_band_eV": 1.94}, {"charges": "0/-1", "above_valence_band_eV": 1.43, "below_conduction_band_eV": 0.72}]}, "ground_state": {"method": "r²SCAN+rVV10", "program": "our DFT code", "energy_above_hull_meV_per_atom": 0, "magnetic_order": "none"}, "notes_on_the_results": {"notes": ["As the Fermi level rises through the gap, the defect's charge goes from +1 to 0, then −1. (+1/0) lies 0.21 eV above the valence-band top and 1.94 eV below the conduction-band bottom. (0/−1) lies 1.43 eV above the valence-band top and 0.72 eV below the conduction-band bottom.", "Counting from the valence-band top, the study from r²SCAN+rVV10's energies, in the same gap, has (+1/0) at 0.50 eV; (0/−1) at 1.44 eV.", "At a charge of −1, with one unpaired electron and 83% of the atoms' spin on one Fe, it has 6 S at 2.33 to 2.36 Å, where Sn had 6 S at 2.57 Å. At a charge of 0, with two unpaired electrons and 80% of the atoms' spin on one Fe, it has 6 S at 2.33 to 2.39 Å, where Sn had 6 S at 2.57 Å. At a charge of +1, with three unpaired electrons and 82% of the atoms' spin on one Fe, it has 6 S at 2.29 to 2.45 Å, where Sn had 6 S at 2.57 Å."]}, "run_times": {"this_property": ["Our DFT code, r²SCAN single point, 2 runs (6 atoms): 9 s (98 k-points) and 13 s (400 k-points) on 4 vCPUs (Intel Xeon).", "Our DFT code, r²SCAN single point with band energies, 4 runs (6 atoms): from 7 s (192 k-points, bands at 4 k-points) to 19 s (98 k-points, bands at 64 k-points) on 4 vCPUs, summing to 45 s.", "Our DFT code, HSE06 single point with band energies (6 atoms, 98 k-points, bands at 4 k-points): 38 s on 16 vCPUs (AMD EPYC).", "Our DFT code, r²SCAN DFPT Γ-point phonons, permittivity and Born charges with their ground state (6 atoms, 192 k-points, further k-points of its own for the field's response): 18 s on 16 vCPUs (AMD EPYC).", "pydefect, finite-size charge corrections, 47 runs: 2 to 6 s each on 4 vCPUs (AMD EPYC), summing to 2.5 min.", "Its runs, timed or not, include those on the perfect crystal, and the semilocal search for the defect's structures."]}}